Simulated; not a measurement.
{"formula": "C6H9N3O2", "space_group": "P2_1", "property": "refractive index and optical absorption", "method": {"name": "r²SCAN+rVV10 by independent particles, moved to HSE06's gap, without excitons, local fields, phonons or spin–orbit coupling", "program": "dft", "known_error": "In our tests on three crystals of molecules or rare-gas atoms the refractive index was 6 to 9% too high, partly because their relaxed cells are denser than the measured ones."}, "notes": ["Local fields, which are strong in a molecule or a molecular ion, would lower the index most along its bonds, and can halve the birefringence, though they hardly changed a carbonate's.", "The onsets rest on HSE06's gap, which is too narrow in such crystals, and leave out excitons, which lower a real edge and so take back much of that error, or reverse it. In our two tests, that gap lay 0.3 and 0.4 eV above the measured edge of absorption.", "Coordinates of k are in the reciprocal axes of the conventional cell.", "The remaining notes are on the crystal's structure and ground state.", "In a crystal of molecules, the gap in r²SCAN+rVV10 was typically 35 to 45% narrower than by G₀W₀ in our tests."], "structure": {"cell": {"a": 5.1, "b": 7.07, "c": 9.43, "beta": 96.4}, "sites": [["C", "2a", 0.0549, 0, 0.0049], ["C", "2a", 0.0669, 0.8856, 0.4844], ["C", "2a", 0.1221, 0.0578, 0.8566], ["C", "2a", 0.1283, 0.8822, 0.7612], ["C", "2a", 0.1971, 0.9289, 0.6157], ["C", "2a", 0.428, 0.044, 0.4582], ["H", "2a", 0.0276, 0.6563, 0.1908], ["H", "2a", 0.0659, 0.3159, 0.2462], ["H", "2a", 0.1141, 0.3098, 0.5454], ["H", "2a", 0.1869, 0.9543, 0.2754], ["H", "2a", 0.2703, 0.7809, 0.8143], ["H", "2a", 0.3555, 0.2934, 0.9041], ["H", "2a", 0.422, 0.6156, 0.5936], ["H", "2a", 0.4484, 0.1572, 0.768], ["H", "2a", 0.477, 0.5876, 0.0639], ["O", "2a", 0.186, 0.4782, 0.9818], ["O", "2a", 0.2438, 0.9718, 0.0992], ["N", "2a", 0.2168, 0.9599, 0.386], ["N", "2a", 0.3802, 0.1571, 0.8678], ["N", "2a", 0.4246, 0.0282, 0.5977]], "relaxed_in": "r²SCAN+rVV10", "starting_structure": "a measured one from the Crystallography Open Database"}, "values": {"refractive_index_at_long_wavelengths": 1.68, "electronic_permittivity": 2.81, "refractive_index_at_589_nm": 1.7, "refractive_index_at_589_nm_by_polarisation": {"along b": 1.58, "at 20° from a": 1.73, "at 26° from c": 1.78}, "birefringence_at_long_wavelengths": 0.181, "birefringence_at_589_nm": 0.194, "abbe_number": 42, "onset_of_direct_absorption_at_1_per_μm_eV": 5.67, "onset_above_band_gap_eV": 0.06, "onset_of_direct_absorption_at_10_per_μm_eV": 5.76, "direct_absorption_at_589_nm_per_μm": 0, "efficiency_of_an_ideal_solar_cell_0.5_μm_thick_by_direct_absorption_percent": 0.0}, "ground_state": {"method": "r²SCAN+rVV10", "program": "dft", "energy_above_hull_meV_per_atom": 141, "magnetic_order": "none"}, "notes_on_the_results": {"notes": ["Every transition is moved up by 0.90 eV, which makes the least direct gap 5.67 eV, as in HSE06. The band gap in HSE06 is 5.62 eV, and without phonons nothing is absorbed between the two.", "The transition across r²SCAN+rVV10's least direct gap, at the zone-boundary point k = (0.5, 0, −0.5), is allowed: its Kane energy 2|p|²/m is 1.36 eV, as a mean over polarisations. That is summed over the 2 transitions within about 0.03 eV of the lowest.", "Some polarisation reaches 1 per μm at 5.67 eV, and at 5.78 eV all of them do, a spread of 0.10 eV. The first polarisation lies perpendicular to the bc plane and the last along c, 90° apart.", "Up to 13 eV, the mean ε₂, smoothed by 0.1 eV, has peaks of 2.1 at 6.2 eV, 3.3 at 7.0 eV, 3.5 at 7.6 eV and 1.7 at 9.9 eV."]}, "run_times": {"this_property": ["HSE06 single point with band energies (40 atoms, 16 k-points, bands at 4 k-points): 22 s on 16 vCPUs (AMD EPYC).", "r²SCAN+rVV10 single point with independent-particle optics (40 atoms, 60 k-points, 30-point k-mesh for the optics, 149 bands, k·p interpolation between the k-points): 21 s on 16 vCPUs (AMD EPYC).", "r²SCAN+rVV10 single point with independent-particle optics (40 atoms, 60 k-points, 1 k-point for the optics, 62 empty bands): 26 s on 16 vCPUs (AMD EPYC).", "Together these used 18 vCPU-minutes."]}}